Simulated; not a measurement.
{"formula": "NiPd2Ag", "space_group": "P4/mmm", "property": "altermagnetism and spin splitting", "method": {"name": "r²SCAN", "program": "dft", "known_error": "Its classing of a given order agreed with a second analysis for all 137 antiferromagnets in our tests, so it is as sure as the calculated order and structure."}, "notes": ["These values belong to the calculated collinear order, which may well not be the real one, and another order would have others.", "The remaining notes are on the crystal's structure and ground state.", "r²SCAN can give a metal moments that are too large, or that the real one lacks, and can choose the wrong order."], "caution": "The crystal's structure or ground state is in some doubt; see the notes after the results.", "structure": {"cell": {"a": 2.803, "c": 7.379}, "sites": [["Ni", "1a", 0, 0, 0], ["Pd", "2h", 0.5, 0.5, 0.2208], ["Ag", "1b", 0, 0, 0.5]], "relaxed_in": "r²SCAN", "starting_structure": "a calculated one from the Alexandria database"}, "values": {"is_altermagnet": false, "largest_spin_moment_within_a_sphere_μB": 1.08}, "ground_state": {"method": "r²SCAN", "program": "dft", "energy_above_hull_meV_per_atom": 28, "magnetic_order": "antiferromagnetic", "kind_of_order_is_decided_in_this_method": false}, "notes_on_the_results": {"notes": ["In the calculated order, spins are parallel out to 6.27 Å, and opposed in all of the Ni–Ni pairs at 7.38 Å and in all at 7.89 Å. The real crystal's pattern can be another.", "It isn't an altermagnet, since a translation takes one spin's atoms to the other's, which makes the two spins' bands the same at every k-point. None of the orders that were searched is one.", "The remaining notes are on the crystal's structure and ground state.", "The magnetic order is undecided, since the lowest states are too close to rank with confidence."]}}